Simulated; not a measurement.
{"series": "TiCl4* + AlCl3* → AlCl4* + TiCl3*, on the clean faces of conductors", "what_changes": "the face", "about": "These values are gathered from the members' own records, and the series may have further members that aren't given here. A pair of members is compared in the methods that have both. The methods disagree on it if two put it in opposite orders, each by more than any stated margin, and it's otherwise too close to tell if one is within that margin. Signs are counted likewise. A percentage is null where the mean size is within the margin. Agreement between methods doesn't show that they're right.", "quantities": [{"quantity": "the reaction's energy, in eV", "methods_and_checks": ["Plane-wave PAW DFT. rev-vdW-DF2 made the structures and vibrations, from starts that learned potentials proposed, and r²SCAN+rVV10, optB88-vdW and RPBE are single points on those structures. optB88-vdW is close kin to rev-vdW-DF2, so their agreement shows little, and RPBE has no dispersion, so it binds large fragments too weakly. A star marks what is adsorbed. Each fragment is alone in its cell on a clean face, where a film that grows is crowded and rough. Energies are electronic, with no zero-point energy unless they say so. Against 9 binding energies of H, O and small molecules on Ru, Rh and Ir, derived from measurements, the mean absolute error was 0.33 eV (29% of the mean size) in rev-vdW-DF2, 0.49 (43%) in r²SCAN+rVV10, 0.33 (29%) in optB88-vdW and 0.29 (25%) in RPBE. In rev-vdW-DF2, all of them were too strong. RPBE's error is mostly that of NH₃ and two alkanes, which it binds too weakly or not at all. In rev-vdW-DF2, 7 differences between them of over 0.2 eV (0.61 on average) were 25% off, and 100% had the right sign. So rev-vdW-DF2 missed our pass mark (0.2 eV and 25%, with differences under 50% off and 85% right in sign). Trends between faces are barely tested. No measured case had a halogen, a precursor or a large ligand, or was on Mo or a compound. In all 26 whole reactions that were checked against tabulated enthalpies (of metal halides, carbonyls and RuO₄), all four methods put the way from the gaseous precursor to the film too far uphill, by a mean 1.6 to 1.9 eV a molecule (47% to 57% of the mean size). Their spread doesn't show this error, and how it's shared among the steps is unknown."], "members": [{"member": "Al₃Ti(110)", "note": "TiCl3* has a moment in r²SCAN+rVV10 that differs from rev-vdW-DF2's by over 2 μB, so that energy may include the slab's own magnetism.", "rev-vdW-DF2": 0.73, "r²SCAN+rVV10": 0.67, "optB88-vdW": 0.75, "RPBE": 0.72}, {"member": "γ-TiAl(110)", "note": "TiCl3* has a moment, but r²SCAN+rVV10 would make the whole slab a magnet. So that method ran without spin, and its energy includes rev-vdW-DF2's change with spin, of -0.01 eV. TiCl3* has a moment in RPBE that differs from rev-vdW-DF2's by over 2 μB, so that energy may include the slab's own magnetism.", "rev-vdW-DF2": 0.73, "r²SCAN+rVV10": 0.81, "optB88-vdW": 0.75, "RPBE": 0.68}], "agreement": {"margin": 0.05, "all methods but RPBE": {"on_each_member's_sign": {"agree": 2, "disagree": 0}, "on_each_pair's_order": {"agree": 0, "disagree": 0, "too_close_to_tell": 1}}, "all methods": {"on_each_member's_sign": {"agree": 2, "disagree": 0}, "on_each_pair's_order": {"agree": 0, "disagree": 0, "too_close_to_tell": 1}}, "r²SCAN+rVV10 against rev-vdW-DF2": {"on_each_member's_sign": {"agree": 2, "disagree": 0}, "on_each_pair's_order": {"agree": 0, "disagree": 0, "too_close_to_tell": 1}, "mean_difference": 0.01, "mean_absolute_difference_as_percent_of_the_mean_size": 9.6, "mean_absolute_difference_in_changes_between_members_as_percent_of_their_mean_size": null}, "optB88-vdW against rev-vdW-DF2": {"on_each_member's_sign": {"agree": 2, "disagree": 0}, "on_each_pair's_order": {"agree": 0, "disagree": 0, "too_close_to_tell": 1}, "mean_difference": 0.02, "mean_absolute_difference_as_percent_of_the_mean_size": 2.7, "mean_absolute_difference_in_changes_between_members_as_percent_of_their_mean_size": null}, "RPBE against rev-vdW-DF2": {"on_each_member's_sign": {"agree": 2, "disagree": 0}, "on_each_pair's_order": {"agree": 0, "disagree": 0, "too_close_to_tell": 1}, "mean_difference": -0.03, "mean_absolute_difference_as_percent_of_the_mean_size": 4.1, "mean_absolute_difference_in_changes_between_members_as_percent_of_their_mean_size": null}}}, {"quantity": "the barrier, as the rise from the reactants to the highest of them, the top and the products, in eV", "methods_and_checks": ["Plane-wave PAW DFT. rev-vdW-DF2 made the structures and vibrations, from starts that learned potentials proposed, and r²SCAN+rVV10, optB88-vdW and RPBE are single points on those structures. optB88-vdW is close kin to rev-vdW-DF2, so their agreement shows little, and RPBE has no dispersion, so it binds large fragments too weakly. A star marks what is adsorbed. Each fragment is alone in its cell on a clean face, where a film that grows is crowded and rough. Energies are electronic, with no zero-point energy unless they say so. Against 15 barriers of small molecules on Ru, Rh, Ir and NiAl, derived from measurements (three are those of functionals that match molecular beams, one of them RPBE), the mean absolute error was 0.41 eV (46% of the mean size) in rev-vdW-DF2, 0.50 (55%) in r²SCAN+rVV10, 0.35 (39%) in optB88-vdW and 0.16 (18%) in RPBE. On average rev-vdW-DF2 put the 7 from the gas 0.56 eV (77%) too low, the 5 splittings on the surface 0.29 eV (31%) too low and the 3 recombinations 0.28 eV (22%) too high. In rev-vdW-DF2, 29 differences between them of over 0.2 eV (0.87 on average) were 58% off, and 86% had the right sign. So rev-vdW-DF2 missed our pass mark (0.2 eV and 25%, with differences under 50% off and 85% right in sign). RPBE met it. Trends between faces are barely tested. No measured case had a halogen, a precursor or a large ligand, or was on Mo or a silicide. In all 26 whole reactions that were checked against tabulated enthalpies (of metal halides, carbonyls and RuO₄), all four methods put the way from the gaseous precursor to the film too far uphill, by a mean 1.6 to 1.9 eV a molecule (47% to 57% of the mean size). Their spread doesn't show this error, and how it's shared among the steps is unknown."], "members": [{"member": "Al₃Ti(110)", "note": "On the lowest proposed path DFT couldn't converge this step's saddle, so the barrier is only an estimate, which may be too high or too low. TiCl3* has a moment in r²SCAN+rVV10 that differs from rev-vdW-DF2's by over 2 μB, so that energy may include the slab's own magnetism. The top had the program's warning on its electronic state: unconfirmed state. ", "rev-vdW-DF2": 1.26, "r²SCAN+rVV10": 1.22, "optB88-vdW": 1.29, "RPBE": 1.34}, {"member": "γ-TiAl(110)", "note": "TiCl3* has a moment, but r²SCAN+rVV10 would make the whole slab a magnet. So that method ran without spin, and its energy includes rev-vdW-DF2's change with spin, of -0.01 eV. TiCl3* has a moment in RPBE that differs from rev-vdW-DF2's by over 2 μB, so that energy may include the slab's own magnetism. ", "rev-vdW-DF2": 0.93, "r²SCAN+rVV10": 1.0, "optB88-vdW": 0.95, "RPBE": 1.17}], "agreement": {"margin": 0.05, "all methods but RPBE": {"on_each_member's_sign": {"agree": 2, "disagree": 0}, "on_each_pair's_order": {"agree": 1, "disagree": 0}}, "all methods": {"on_each_member's_sign": {"agree": 2, "disagree": 0}, "on_each_pair's_order": {"agree": 1, "disagree": 0}}, "r²SCAN+rVV10 against rev-vdW-DF2": {"on_each_member's_sign": {"agree": 2, "disagree": 0}, "on_each_pair's_order": {"agree": 1, "disagree": 0}, "mean_difference": 0.015, "mean_absolute_difference_as_percent_of_the_mean_size": 5.0, "mean_absolute_difference_in_changes_between_members_as_percent_of_their_mean_size": 33.3}, "optB88-vdW against rev-vdW-DF2": {"on_each_member's_sign": {"agree": 2, "disagree": 0}, "on_each_pair's_order": {"agree": 1, "disagree": 0}, "mean_difference": 0.025, "mean_absolute_difference_as_percent_of_the_mean_size": 2.3, "mean_absolute_difference_in_changes_between_members_as_percent_of_their_mean_size": 3.0}, "RPBE against rev-vdW-DF2": {"on_each_member's_sign": {"agree": 2, "disagree": 0}, "on_each_pair's_order": {"agree": 1, "disagree": 0}, "mean_difference": 0.16, "mean_absolute_difference_as_percent_of_the_mean_size": 14.6, "mean_absolute_difference_in_changes_between_members_as_percent_of_their_mean_size": 48.5}}}]}